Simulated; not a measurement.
{"step": "CH3CH2C(O)CHCCHCH* → CH3CH2C(O)CHCCHC* + H*", "face": "Ir(211)", "about": "Part of a network of reactions for the thermal atomic layer deposition of Ir on itself. The slab was cut from the crystal at rev-vdW-DF2's lattice (a = 3.859 Å), and is 8.5 Å thick, with its lowest 50% of atoms held. It has (111) terraces three atoms wide, between (100) steps. In rev-vdW-DF2's tests of this slab with Cl, CO and an adatom, a finer k-mesh than the energies' moved an energy of adsorption by up to 0.008 eV (0.4%), a wider cell (where the site was the same) by 0.009 eV (0.5%), and more held layers by 0.02 eV (1.2%), where the percentages are of those energies' mean size.", "method": "Plane-wave PAW DFT in our DFT code. rev-vdW-DF2 made the structures and vibrations, from starts that learned potentials proposed, and r²SCAN+rVV10, optB88-vdW and RPBE are single points on those structures. optB88-vdW is close kin to rev-vdW-DF2, so their agreement shows little, and RPBE has no dispersion, so it binds large fragments too weakly. A star marks what is adsorbed. Each fragment is alone in its cell on a clean face, where a film that grows is crowded and rough. Energies are electronic, with no zero-point energy unless they say so. The slab is Ir72, with its lowest 36 atoms held, in a cell of 1.09 nm² by 27.5 Å, with a dipole correction. Its k-mesh is 2×2 shifted for structures and 3×3 shifted for energies, which are extrapolated from a Gaussian smearing of 0.2 eV. Each energy had a search for lower electronic states. rev-vdW-DF2's also tested for a magnet, and the other methods have spin only where it found one. Wavenumbers are with the slab held still, so by the reduced mass the stretch of a bond to one of its atoms is too low, by up to about half where that atom is much the lighter. Reactants and products are each at their lowest found, and apart, from runs that aren't among those timed here. Atoms count as bonded within 1.22 times the sum of their covalent radii plus 0.1 Å, and hollows of different stacking aren't told apart.", "search": "The learned potential PET-MAD began 18 scans and 40 guesses with the bonds half made, and refined the lowest, which it also tried at 24 other places. Another learned potential climbed from 32 copies of the lowest tops. DFT tried 3 of the lowest paths, and a lower one may exist. Moves between sites and conformers are taken to be faster than the step. One calculator jumped between all these structures, which is the likely cause of any warning on its trajectory's energy.", "known_errors": ["Against 15 barriers of small molecules on Ru, Rh, Ir and NiAl, derived from measurements (three are those of functionals that match molecular beams, one of them RPBE), the mean absolute error was 0.41 eV (46% of the mean size) in rev-vdW-DF2, 0.50 (55%) in r²SCAN+rVV10, 0.35 (39%) in optB88-vdW and 0.16 (18%) in RPBE. On average rev-vdW-DF2 put the 7 from the gas 0.56 eV (77%) too low, the 5 splittings on the surface 0.29 eV (31%) too low and the 3 recombinations 0.28 eV (22%) too high. In rev-vdW-DF2, 29 differences between them of over 0.2 eV (0.87 on average) were 58% off, and 86% had the right sign. So rev-vdW-DF2 missed our pass mark (0.2 eV and 25%, with differences under 50% off and 85% right in sign). RPBE met it. Trends between faces are barely tested. No measured case had a halogen, a precursor or a large ligand, or was on Mo or a silicide.", "A random 162 steps were searched again on PET-MAD alone, about three times as hard and from another seed. In rev-vdW-DF2 its top was over 0.1 eV lower (about 14% of a typical barrier) in 24, and that much higher in 11. Only 10 of the lower ones were converged saddles that lead to the products, and those were at most 0.5 eV lower.", "As a test of the program alone, VASP made r²SCAN+rVV10 single points on the same structures for 1099 steps of smaller fragments without spin. Its barriers differed from our DFT code's by a mean 0.004 eV (0.6% of their mean size), and by at most 0.03."], "outcome": "The top is a saddle that was converged on DFT's forces, with a negative curvature along its mode. DFT relaxations from its two sides gave the structures before and after it. Those could stop at 0.05 eV/Å, so either may be a shelf and no true minimum.", "top_above_the_reactants_eV": {"rev-vdW-DF2": 0.83, "r²SCAN+rVV10": 0.83, "optB88-vdW": 0.98, "RPBE": 1.01, "range": "0.18 eV, 20% of their mean size (0.15 eV without RPBE)"}, "reaction_energy_eV": {"rev-vdW-DF2": -0.28, "r²SCAN+rVV10": -0.41, "optB88-vdW": -0.16, "RPBE": -0.29, "range": "0.25 eV, 88% of their mean size (0.25 eV without RPBE)", "signs": "agree"}, "rates": {"about": "By transition-state theory, at kT/h over the highest in free energy of the top and the two sides, with no tunnelling, diffusion or count of equivalent paths. Where two fragments meet, a constant is per site, and is to be multiplied by both coverages. The adsorbate's atoms vibrate harmonically on a rigid slab, with imaginary modes and those under 50 cm⁻¹ raised to that, which understates the entropy of what is loosely bound.", "°C": [200, 300, 400], "forward": {"rev-vdW-DF2_zero_point_change_to_the_top_eV": -0.21, "rev-vdW-DF2_prefactor_over_the_top_at_300_°C_per_s": "1.0e+13", "log10_rate_constant_per_s": {"rev-vdW-DF2": [6.3, 7.5, 8.4], "r²SCAN+rVV10": [6.3, 7.5, 8.4], "optB88-vdW": [4.7, 6.3, 7.3], "RPBE": [4.4, 6.0, 7.1], "range": [1.9, 1.5, 1.3], "range_without_RPBE": [1.6, 1.2, 1.1]}}, "backward": {"rev-vdW-DF2_zero_point_change_to_the_top_eV": -0.1, "rev-vdW-DF2_prefactor_over_the_top_at_300_°C_per_s": "1.5e+13", "log10_rate_constant_per_s": {"rev-vdW-DF2": [2.3, 4.3, 5.7], "r²SCAN+rVV10": [0.9, 3.1, 4.7], "optB88-vdW": [2.1, 4.1, 5.5], "RPBE": [0.3, 2.7, 4.3], "range": [2.0, 1.6, 1.4], "range_without_RPBE": [1.4, 1.2, 1.0]}}}, "in_rev-vdW-DF2": {"apart": {"CH3CH2C(O)CHCCHCH*": "C to 2 Ir (×2); C to 1 Ir (×2); O to 1 Ir", "CH3CH2C(O)CHCCHC*": "C to 3 Ir; C to 1 Ir (×2); C to 2 Ir; O to 1 Ir", "H*": "H to 2 Ir"}, "along_the_path": {"before": {"eV_against_the_top_on_the_structures_mesh": -0.1, "parting_C1–H2_Å": 1.17, "bonded": "C to 2 Ir (×2); C to 1 Ir (×3); O to 1 Ir"}, "top": {"eV_against_the_top_on_the_structures_mesh": 0.0, "parting_C1–H2_Å": 1.47, "bonded": "C to 2 Ir (×2); H to 1 Ir; C to 1 Ir (×3); O to 1 Ir"}, "after": {"eV_against_the_top_on_the_structures_mesh": -0.64, "parting_C1–H2_Å": 3.13, "bonded": "C to 2 Ir (×2); H to 1 Ir; C to 1 Ir (×3); O to 1 Ir"}}, "at_the_top": {"bonds_to_the_slab_Å": {"C1–Ir(s)": [2.01, 2.05], "H2–Ir(s)": [1.77], "C3–Ir(s)": [2.32], "C5–Ir(s)": [2.04, 2.32], "C6–Ir(s)": [2.18], "C8–Ir(s)": [2.35], "O9–Ir(s)": [1.99]}, "own_bonds_Å": {"C1–C3": 1.46, "C3–C5": 1.45, "C5–C6": 1.47, "C6–C8": 1.44, "C8–O9": 1.34, "C8–C10": 1.51, "C10–C13": 1.53}, "bader_charge_e": -0.82, "bader_charges_e": {"C1": -0.29, "C3": -0.05, "C5": -0.17, "C6": -0.1, "C8": 0.56, "O9": -0.98, "C10": 0.06, "C13": 0.03}, "work_function_eV": {"clean": 5.53, "with_it": 4.82}, "d_band_centre_of_the_bonded_atoms_when_clean_eV": -2.05, "largest_move_of_a_slab_atom_Å": 0.13, "wavenumbers_cm-1": "796i 53 83 99 146 196 208 249 262 309 333 383 399 449 475 496 542 585 597 627 771 820 837 863 959 1029 1048 1056 1092 1124 1147 1223 1255 1280 1323 1353 1367 1371 1407 1436 1446 2903 2936 2979 3002 3003 3006 3022", "structure_Å": "C1 0.00 0.00 0.51; H2 -1.39 0.38 0.77; C3 0.69 1.07 1.23; H4 0.20 1.52 2.10; C5 2.11 1.32 1.04; C6 2.74 2.36 1.87; H7 2.06 2.97 2.49; C8 4.14 2.56 2.16; O9 5.08 1.62 1.99; C10 4.53 3.65 3.14; H11 3.71 4.38 3.21; H12 4.62 3.16 4.13; C13 5.85 4.35 2.80; H14 6.67 3.62 2.70; H15 6.11 5.07 3.58; H16 5.76 4.89 1.85; Ir(s) 0.65 -0.13 -1.39; Ir(s) -0.71 -1.87 0.06; Ir(s) -2.89 -0.19 0.02; Ir(s) 0.94 2.46 -0.61; Ir(s) 3.11 0.70 -0.63; Ir(s) 3.44 3.35 0.06; Ir(s) 5.58 1.58 0.07"}}, "run_times": ["a search for a fragment's poses with the learned potential PET-MAD (88 atoms): 790 s on 16 vCPUs (Intel Xeon).", "a search for a step's saddles with the learned potential PET-MAD (88 atoms): 1,075 s on 16 vCPUs (Intel Xeon).", "rev-vdW-DF2 search for a saddle and its ends in our DFT code, with the learned potential PET-MAD choosing the steps, 2 runs (88 atoms): 669 to 1,607 s each on 16 vCPUs (Intel Xeon).", "rev-vdW-DF2 relaxation of a slab in our DFT code (72 atoms): 37 s on 16 vCPUs (AMD EPYC).", "rev-vdW-DF2 single point on a slab in our DFT code, with a search for lower electronic states, 3 runs (72 to 88 atoms): 43 to 677 s each on 16 vCPUs (AMD EPYC, Intel Xeon).", "r²SCAN+rVV10 single point on a slab in our DFT code, with a search for lower electronic states, 2 runs (72 to 88 atoms): 302 to 304 s each on 16 vCPUs (AMD EPYC).", "optB88-vdW single point on a slab in our DFT code, with a search for lower electronic states, 2 runs (72 to 88 atoms): 76 to 107 s each on 16 vCPUs (AMD EPYC).", "RPBE single point on a slab in our DFT code, with a search for lower electronic states, 2 runs (72 to 88 atoms): 53 to 78 s each on 16 vCPUs (AMD EPYC).", "searches for saddles and their ends with a learned potential, and not DFT (88 atoms): 31 s on one shared H100.", "rev-vdW-DF2 force constants of an adsorbate by finite differences in our DFT code, 3 runs (88 atoms): 555 to 1,181 s each on 16 vCPUs (AMD EPYC, Intel Xeon)."]}